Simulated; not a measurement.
{"formula": "CuHg2BS4", "space_group": "I-4", "property": "point defect", "of": {"defect": "Si on B's site"}, "method": {"name": "HSE06 supercell at one k-point, with the atoms held where r²SCAN left them after a search in PBEsol, and corrected for its size", "program": "VASP 6.6.1, with our DFT code for the band gap and the permittivities, and pydefect 0.10.1 for the correction"}, "notes": ["Only the nearest neighbours are listed, so longer bonds may be left out.", "A shallow level's depth isn't the hybrid's own, since the model takes its mass and permittivity from the study in r²SCAN.", "The remaining notes are on the crystal's structure and ground state.", "r²SCAN puts Cu's and Ag's filled d levels too high, so such a compound's gap is typically 0.6 to 1.1 eV too narrow, and can close."], "caution": "Some of these results are doubtful; see the notes after them.", "values": {"host_band_gap_eV": 1.25, "stable_charges": [1, 0], "further_charges_may_be_stable": true, "transition_levels": [{"charges": "+1/0", "above_valence_band_eV": 1.25, "below_conduction_band_eV": 0.0, "kind": "shallow donor"}]}, "structure": {"cell": {"a": 5.493, "c": 10.195}, "sites": [["Cu", "2a", 0, 0, 0], ["Hg", "2b", 0, 0, 0.5], ["Hg", "2c", 0, 0.5, 0.25], ["B", "2d", 0, 0.5, 0.75], ["S", "8g", 0.1786, 0.2794, 0.8638]], "relaxed_in": "r²SCAN", "starting_structure": "a calculated one from the Alexandria database"}, "ground_state": {"method": "r²SCAN", "program": "our DFT code", "energy_above_hull_meV_per_atom": 34, "magnetic_order": "none"}, "notes_on_the_results": {"notes": ["Charges from +1 to −1 were calculated, in a supercell of 48 atoms whose images lie 10.1 Å apart. There, at one mean-value k-point, away from Γ, VASP relaxed eleven defect structures with PBEsol, and then, with r²SCAN, the best at each charge that the defect held. A relaxation stops, often at its first step in the second functional, once it is predicted to gain under 4 meV more in the first or 8 meV in the second, and that gain is counted. One that runs out of steps may have up to 50 meV left. The size correction (after Kumagai and Oba) uses a static permittivity of 17.2 to 19.8 by axis, from our DFT code's perturbation theory with r²SCAN. That functional gives this crystal a direct gap of only 0.44 eV, so the permittivity is a rough one, from a coarse k-mesh that avoids the points of high symmetry.", "VASP then ran HSE06 on two of the defect's structures and on the perfect cell, with the atoms held. Those are the states that were stable in r²SCAN or might become so, and the hybrid hasn't tested any other charge. The valence-band top is the perfect cell's highest level, moved by r²SCAN's step from its k-point to the true top, and the gap of 1.3 eV is HSE06's by our DFT code. These values leave out spin–orbit coupling, which hardly changes the ground state's gap.", "As the Fermi level rises through the gap, the defect's charge goes from +1 to 0. (+1/0) is shallow: no deeper state of its electron was found, and a hydrogen-like model with a calculated band mass of 0.14 free-electron masses binds it by under 0.01 eV. No negative state was found to be stable in the gap.", "Counting from the valence-band top, the study from r²SCAN's energies, in the same gap, has (+1/0) shallow, under 0.01 eV from the conduction-band bottom by a hydrogen-like model.", "At a charge of +1, it has 4 S at 2.11 Å, where B had 4 S at 1.94 Å.", "In HSE06 some of the charge is in a band at a charge of 0, so that state is left out.", "At a charge of −1 the extra electrons spread widely from each of the search's usual starting structures that settled in PBEsol, whose conduction band lies too low. So four distorted starting structures were relaxed again at a k-point where that band lies 0.67 eV higher. The lowest structure that kept those electrons localised was relaxed in r²SCAN at the usual k-point, but gave no such state there. A DX centre isn't ruled out.", "These further numbers aren't settled. A state at a charge of 0 isn't counted, since some of the charge is in a band. If it is counted, then by HSE06's own states, at +1 and 0, (+1/0) lies 0.37 eV inside the conduction band. The energy of so spread an electron depends on the cell. At its one k-point, the perfect crystal's lowest empty level lies 0.59 eV above the conduction-band bottom, and the electron gains up to 0.14 eV by exchange with itself."], "on_the_method": {"known_error": "Twenty donors' levels were 0.13 eV from measured ones on average, but the eight deeper than 0.1 eV were 0.3 off and the worst 1.2."}}, "run_times": {"this_property": ["Our DFT code, HSE06 single point with band energies (8 atoms, 5×5×5 k-mesh, bands at 2 k-points): 1.9 min on 16 vCPUs (Intel Xeon).", "Our DFT code, r²SCAN single point with band energies (8 atoms, 128 k-points, bands at 4 k-points): 4 s on 4 vCPUs (AMD EPYC 9R45).", "Our DFT code, r²SCAN DFPT permittivity and Born charges with their ground state (8 atoms, 4×4×4 k-mesh): 3.5 min on 4 vCPUs (AMD EPYC 9R14).", "Our DFT code, r²SCAN DFPT Γ-point phonons with their ground state (8 atoms, 4×4×4 k-mesh): 15 min on 4 vCPUs (AMD EPYC 9R45).", "pydefect, finite-size charge corrections, 12 runs: 2 s each on 4 vCPUs (Intel Xeon), summing to 24 s.", "Its runs, timed or not, include those on the perfect crystal, and the semilocal search for the defect's structures."]}}